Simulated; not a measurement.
{"step": "SiF3I* → SiF2I* + F*", "face": "C54-TiSi₂(131)", "about": "Part of a network of reactions for the thermal atomic layer deposition of TiSi2 on itself. The slab was cut from the crystal at rev-vdW-DF2's lattice (a = 4.805, b = 8.267, c = 8.541 Å), and is 7.5 Å thick, with its lowest 50% of atoms held and Si and Ti outermost. In rev-vdW-DF2 its surface energy is 10% above that of the lowest face that was tried, (111), at chemical potentials midway between those of the film's equilibria with its two neighbouring solids. In rev-vdW-DF2's tests of this slab with Cl, CO and an adatom, a finer k-mesh than the energies' moved an energy of adsorption by up to 0.01 eV (0.8%), a wider cell (where the site was the same) by 0.008 eV (0.5%), and more held layers by 0.01 eV (0.7%), where the percentages are of those energies' mean size. By rev-vdW-DF2's static energies this ending would take up more Si even at the film's Si-poor limit, so a lone fragment here binds to a face that would probably be partly covered. The film is taken to be this form of the crystal, though it may grow in another, or be amorphous.", "method": "Plane-wave PAW DFT in our DFT code. rev-vdW-DF2 made the structures and vibrations, from starts that learned potentials proposed, and r²SCAN+rVV10, optB88-vdW and RPBE are single points on those structures. optB88-vdW is close kin to rev-vdW-DF2, so their agreement shows little, and RPBE has no dispersion, so it binds large fragments too weakly. A star marks what is adsorbed. Each fragment is alone in its cell on a clean face, where a film that grows is crowded and rough. Energies are electronic, with no zero-point energy unless they say so. The slab is Ti24Si48, with its lowest 36 atoms held, in a cell of 1.11 nm² by 25 Å, with a dipole correction. Its k-mesh is 2×2 shifted for structures and 3×3 shifted for energies, which are extrapolated from a Gaussian smearing of 0.2 eV. Each energy had a search for lower electronic states. rev-vdW-DF2's also tested for a magnet, and the other methods have spin only where it found one. Wavenumbers are with the slab held still, so by the reduced mass the stretch of a bond to one of its atoms is too low, by up to about half where that atom is much the lighter. Reactants and products are each at their lowest found, and apart, from runs that aren't among those timed here. For a metal complex that any cycle doses, a whole silane, H2, O2, O3 and N2O, that is only among the forms in which it lands from the gas. Free molecules and solids were relaxed in rev-vdW-DF2 too, in cells and meshes of their own, and each method has one cutoff for them and the slab. Atoms count as bonded within 1.22 times the sum of their covalent radii plus 0.1 Å, and hollows of different stacking aren't told apart.", "search": "The learned potential PET-MAD began 36 scans and 80 guesses with the bonds half made, and refined the lowest. Another learned potential climbed from 32 copies of the lowest tops. DFT tried 2 of the lowest paths, and a lower one may exist. Moves between sites and conformers are taken to be faster than the step. One calculator jumped between all these structures, which is the likely cause of any warning on its trajectory's energy.", "known_errors": ["Against 15 barriers of small molecules on Ru, Rh, Ir and NiAl, derived from measurements (three are those of functionals that match molecular beams, one of them RPBE), the mean absolute error was 0.41 eV (46% of the mean size) in rev-vdW-DF2, 0.50 (55%) in r²SCAN+rVV10, 0.35 (39%) in optB88-vdW and 0.16 (18%) in RPBE. On average rev-vdW-DF2 put the 7 from the gas 0.56 eV (77%) too low, the 5 splittings on the surface 0.29 eV (31%) too low and the 3 recombinations 0.28 eV (22%) too high. In rev-vdW-DF2, 29 differences between them of over 0.2 eV (0.87 on average) were 58% off, and 86% had the right sign. So rev-vdW-DF2 missed our pass mark (0.2 eV and 25%, with differences under 50% off and 85% right in sign). RPBE met it. Trends between faces are barely tested. No measured case had a halogen, a precursor or a large ligand, or was on Mo or a silicide.", "A random 162 steps were searched again on PET-MAD alone, about three times as hard and from another seed. In rev-vdW-DF2 its top was over 0.1 eV lower (about 14% of a typical barrier) in 24, and that much higher in 11. Only 10 of the lower ones were converged saddles that lead to the products, and those were at most 0.5 eV lower.", "As a test of the program alone, VASP made r²SCAN+rVV10 single points on the same structures for 1099 steps of smaller fragments without spin. Its barriers differed from our DFT code's by a mean 0.004 eV (0.6% of their mean size), and by at most 0.03."], "outcome": "The top is a saddle that was converged on DFT's forces, with a negative curvature along its mode. DFT relaxations from its two sides gave the structures before and after it. Those could stop at 0.05 eV/Å, so either may be a shelf and no true minimum. It's the highest point of a path of several stages, not all of which DFT followed. The reactants are still whole on both sides of this saddle, so it only changes how they're bound. A further search went on from there towards the products, and its top lies 0.88 eV lower in rev-vdW-DF2.", "top_above_the_reactants_eV": {"rev-vdW-DF2": 0.44, "r²SCAN+rVV10": 0.44, "optB88-vdW": 0.44, "RPBE": 0.44, "range": "0.00 eV, 0% of their mean size (0.00 eV without RPBE)"}, "top_above_the_free_molecule_eV": {"rev-vdW-DF2": -0.43, "r²SCAN+rVV10": -0.51, "optB88-vdW": -0.53, "RPBE": 0.42, "range": "0.95 eV, 201% of their mean size (0.10 eV without RPBE)", "signs": "differ, but only by RPBE's"}, "reaction_energy_eV": {"rev-vdW-DF2": -1.93, "r²SCAN+rVV10": -1.78, "optB88-vdW": -1.89, "RPBE": -1.75, "range": "0.18 eV, 10% of their mean size (0.15 eV without RPBE)", "signs": "agree"}, "rates": {"about": "By transition-state theory, at kT/h over the highest in free energy of the top and the two sides, with no tunnelling, diffusion or count of equivalent paths. Where two fragments meet, a constant is per site, and is to be multiplied by both coverages. The adsorbate's atoms vibrate harmonically on a rigid slab, with imaginary modes and those under 50 cm⁻¹ raised to that, which understates the entropy of what is loosely bound.", "°C": [200, 300, 400], "forward": {"rev-vdW-DF2_zero_point_change_to_the_top_eV": -0.02, "rev-vdW-DF2_prefactor_over_the_top_at_300_°C_per_s": "1.3e+12", "log10_rate_constant_per_s": {"rev-vdW-DF2": [7.6, 8.4, 9.0], "r²SCAN+rVV10": [7.7, 8.5, 9.0], "optB88-vdW": [7.7, 8.5, 9.0], "RPBE": [7.7, 8.5, 9.0], "range": [0.1, 0.1, 0.0], "range_without_RPBE": [0.1, 0.1, 0.0]}}, "backward": {"rev-vdW-DF2_zero_point_change_to_the_top_eV": 0.02, "rev-vdW-DF2_prefactor_over_the_top_at_300_°C_per_s": "2.5e+12", "log10_rate_constant_per_s": {"rev-vdW-DF2": [-13.1, -8.7, -5.6], "r²SCAN+rVV10": [-11.5, -7.3, -4.4], "optB88-vdW": [-12.7, -8.3, -5.2], "RPBE": [-11.2, -7.1, -4.2], "range": [1.9, 1.6, 1.4], "range_without_RPBE": [1.6, 1.4, 1.2]}}, "from_the_gas": {"about": "Of an ideal gas that is trapped at every collision, and then either leaves or takes this step, on 15 sites a nm².", "collisions_per_site_and_s_at_10_Pa": [5500.0, 5000.0, 4600.0], "log10_chance_per_collision": {"rev-vdW-DF2": [-0.3, -0.7, -1.0], "r²SCAN+rVV10": [-0.1, -0.3, -0.6], "optB88-vdW": [0.0, -0.2, -0.5], "RPBE": [-9.0, -8.1, -7.4], "range": [9.0, 7.9, 6.9], "range_without_RPBE": [0.3, 0.5, 0.5]}}}, "in_rev-vdW-DF2": {"apart": {"SiF3I*": "F to 1 Ti; I to 1 Ti", "F*": "F to 1 Ti", "SiF2I*": "Si to 2 Ti; F to 1 Ti; I to 1 Ti"}, "along_the_path": {"before": {"eV_against_the_top_on_the_structures_mesh": -0.18, "parting_Si2–F3_Å": 1.61, "bonded": "F to 1 Ti (×2)"}, "top": {"eV_against_the_top_on_the_structures_mesh": 0.0, "parting_Si2–F3_Å": 1.67, "bonded": "F to 1 Ti (×2)"}, "after": {"eV_against_the_top_on_the_structures_mesh": -0.89, "parting_Si2–F3_Å": 1.9, "bonded": "Si to 1 Si and 2 Ti; F to 1 Ti (×2)"}}, "at_the_top": {"bonds_to_the_slab_Å": {"F3–Ti(s)": [2.2], "F4–Ti(s)": [2.24]}, "own_bonds_Å": {"F1–Si2": 1.59, "Si2–F3": 1.67, "Si2–F4": 1.67, "Si2–I5": 2.42}, "bader_charge_e": -0.29, "bader_charges_e": {"F1": -0.83, "Si2": 2.77, "F3": -0.9, "F4": -0.89, "I5": -0.43}, "work_function_eV": {"clean": 4.38, "with_it": 4.37}, "d_band_centre_of_the_bonded_atoms_when_clean_eV": 0.95, "largest_move_of_a_slab_atom_Å": 0.11, "wavenumbers_cm-1": "141i 14 21 37 62 133 138 198 208 213 385 398 581 730 859", "structure_Å": "F1 0.00 0.00 3.64; Si2 -0.70 0.96 2.58; F3 0.71 1.69 2.08; F4 -1.74 -0.19 1.97; I5 -2.05 2.58 3.75; Ti(s) 1.26 2.12 -0.01; Ti(s) -2.33 -1.08 0.00"}}, "notes": ["SiF3I* is taken as it lands from the gas, with no full bond from its Si to the slab. A form with one may be much lower, and may be the one in which it lands on another face."], "run_times": ["a search for a fragment's poses with the learned potential PET-MAD (77 atoms): 592 s on 16 vCPUs (AMD EPYC).", "a search for a step's saddles with the learned potential PET-MAD, 2 runs (77 atoms): 658 to 3,566 s each on 16 vCPUs (AMD EPYC, Intel Xeon).", "rev-vdW-DF2 search for a saddle and its ends in our DFT code, with the learned potential PET-MAD choosing the steps, 3 runs (77 atoms): 278 to 1,096 s each on 16 vCPUs (Intel Xeon).", "rev-vdW-DF2 relaxation of a slab in our DFT code (72 atoms): 31 s on 16 vCPUs (AMD EPYC).", "rev-vdW-DF2 single point on a slab in our DFT code, with a search for lower electronic states, 3 runs (72 to 77 atoms): 14 to 344 s each on 16 vCPUs (AMD EPYC, Intel Xeon).", "r²SCAN+rVV10 single point on a slab in our DFT code, with a search for lower electronic states, 2 runs (72 to 77 atoms): 104 to 135 s each on 16 vCPUs (AMD EPYC, Intel Xeon).", "optB88-vdW single point on a slab in our DFT code, with a search for lower electronic states, 2 runs (72 to 77 atoms): 31 s each on 16 vCPUs (AMD EPYC).", "RPBE single point on a slab in our DFT code, with a search for lower electronic states, 2 runs (72 to 77 atoms): 40 to 104 s each on 16 vCPUs (Intel Xeon).", "searches for saddles and their ends with a learned potential, and not DFT (77 atoms): 30 s on one shared H100.", "rev-vdW-DF2 force constants of an adsorbate by finite differences in our DFT code (77 atoms): 618 s on 16 vCPUs (AMD EPYC)."]}